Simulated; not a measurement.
{"title": "A matched pair for the selective deposition of Ru: Ru(EtCp)₂, with SiMe₂(nOct)(NMe₂) as the inhibitor, on Ru(0001) and on Si₃N₄", "precursor": "Ru(EtCp)₂ [bis(ethylcyclopentadienyl)ruthenium]", "inhibitor": "SiMe₂(nOct)(NMe₂) [(dimethylamino)dimethyl(octyl)silane]", "co-reactant": "H₂ [hydrogen]", "series": ["Selective deposition: Ru(EtCp)₂ [bis(ethylcyclopentadienyl)ruthenium], after each inhibitor, on two surfaces. The first is bare Ru(0001), and the second is amorphous Si₃N₄ with 4.3 NH₂ and 4.3 NH per nm²"], "method": "Plane-wave PAW DFT, on periodic slabs. Learned potentials quenched any glass and proposed the poses and paths, and r²SCAN+rVV10 refined the lowest, so it gives the structures, bond lengths and charges. The other functionals' energies are single points on those structures, with hybrids only where the slab has a gap. A lower pose or path may exist, and only a few sorts of first reaction were searched. On a layer those were up to three sorts at what is left of the surface, and one attack on the inhibitor.", "known_errors": "Such calculations failed our test of whether they predict a measured selectivity. A kinetic rule, which we fixed beforehand, turned their energies into a call of growth on one surface, on the other, or with no selectivity. It was right for 22 of 50 published cases (44%), where always saying “no selectivity” is right for 25. Of the 25 selective cases it got 6 and had 3 backwards, and it called 9 of the other 25 selective. Where all the functionals agreed it was right for 19 of 38. On 24 further cases it got 11, as does that same guess. This tests the slabs, the energies and that rule together, and says nothing of any one energy's accuracy. The simpler comparisons of rates that are given here weren't tested themselves, and neither they nor the methods' agreement should be read as a forecast of whether or where a film grows. Each surface is one small, ideal patch, which is taken to stay as it is. A rate is that of the most reactive site that was found, however scarce, so a face with few such sites can seem as reactive as one with many. Steps, grain boundaries, dirt, later reactions, the precursor's decomposition in the gas and the growth of nuclei are left out, so a ratio of first steps' rates isn't a film's selectivity. This method's transition states missed our check against measurements: r²SCAN+rVV10 put 18 of 19, mostly of small molecules on silicon and metals, lower against the gas than experiments do, and was off by 0.38 eV on average (76% of their mean size, or 3.7 decades in a rate at 250 °C), and rev-vdW-DF2 by 0.30 eV (59%). A second check judged r²SCAN+rVV10's mean errors by pass marks that we fixed beforehand. Its measurements are mostly of small molecules, and its desorptions mostly of weakly bound ones, near 200 K. The 55 free-energy barriers to desorption from metals were 22% off, mostly too high, which passes, but is no better than guessing one value for all (rev-vdW-DF2 was 30% off, mostly too low, and misses). Without Au and Ag r²SCAN+rVV10's error is 32%, which would miss. The 31 on bare oxides and graphite were 18% off, which passes (rev-vdW-DF2 was 29% off, and misses). The 20 prefactors of desorption were 1.5 decades off, mostly too high, which only just passes, but is no better than guessing one value for all. The 16 free-energy barriers to a first reaction on metals were 26% off, mostly too low, which misses (rev-vdW-DF2 was 26% off, mostly too low, and misses). The 14 free-energy barriers to a layer's decomposition on metals were 51% off, mostly too high, which misses, and is no better than guessing one value for all (rev-vdW-DF2 was 50% off, and misses). The worst was four times too high, in a perfect layer that left its fragments no free site, and 3 more layers gave no value. The 10 chances that a precursor reacts at a collision were 4.2 decades off, too high in 8, which misses, and is no better than guessing one value for all (rev-vdW-DF2 was 4.0 decades off, too high in 8, and misses). About half of those references are our estimates from the dose that saturates a face, whereas the calculation is for its best site. The 12 chances that H₂ or CH₄ reacts at a collision with a metal were 1.6 decades off, too high in 12, which passes (rev-vdW-DF2 was 1.0 decades off, too high in 10, and passes). The 43 full layers' densities were 27% off, which misses. On metals the outcome was right for 42 of 43 molecules that react on heating, and 18 of 27 that leave whole, which misses. Another 5 of its slowest cases hadn't ended. No rate was checked for a precursor of Mo, Ru or Hf, on a native oxide, or for any precursor on a layer. The Si₃N₄ slab isn't in its lowest form. The values here count from the slab as it was prepared, unless they say otherwise.", "definitions": "Energies are electronic ones, in eV, with no zero-point term. A binding energy, a top and a reaction energy count from the surface and the molecule apart, and are negative where they lie lower. A reaction's top is its highest saddle, or what stands in for one, and its products may lie higher still. Its barrier is that top above the whole molecule's bound state, as it's given. No barrier was searched between that state and the gas or a path's start, so the desorption barrier is taken as the binding's size. A reaction's values are those of the site where its path was followed, and its product may lie lower at another. A table of the fastest reaction's rates takes each method's own fastest at each temperature. But on a layer each reaction's way in from the gas was followed too, and gives the top where it's the harder step. A layer's loss counts from the intact layer, with any co-reactant apart. It's that of one of the better-held molecules, so a weaker one may go sooner, and the last ones later. A method that has no value for it is given r²SCAN+rVV10's in the fates. Those and the uptakes are a freshly dosed layer's, before any co-reactant. A star marks what is bound to the surface, and ·H a molecule or ligand that has taken up a hydrogen.", "rates": {"about": "Rates are by transition-state theory, from each named method's energies on r²SCAN+rVV10's structures, with a value for each temperature. The spread is the range of the methods' logarithms. rev-vdW-DF2 and optB88-vdW are close kin, so their agreement shows little. Gases are ideal, with their translation, rigid rotation, symmetry number and spin. Calculated vibrations are r²SCAN+rVV10's harmonic ones, of the whole molecule and of the surface's light atoms that it engages. A small imaginary one counts as real, and any under 50 cm⁻¹ is raised to that. Estimated vibrations come from a rule of ours, which turns a gas's rigid motions into soft vibrations and is fitted to calculated ones, so their prefactors are only typical ones. On 919 calculated states, most of them outside that fit, it misses the free energy's thermal part by 12% on average (about 13-fold in a rate at 280 °C), and by far more with bulky ligands, so it's shifted to match a like calculated state where there is one. For a bulky precursor that is bonded or reacting on an insulator's layer, that shift instead comes from fits of ours to how tightly its structure is held, made on about 4,000 calculated states. With each face left out in turn, they miss those states' thermal part by 5% on average (about threefold in a rate at 250 °C). They're less sure in the most crowded states, and at a top that is no saddle. On a conductor's layer the same fits are used, and are less sure, since they were made on insulators. They're corrected there by half of their mean miss on the clean face, for that precursor or else for others. Every site is taken to cover 0.2 nm², to match the calculated one, to ignore its neighbours and to trap each molecule that strikes it while it's empty. Desorption follows from that by detailed balance. “At once” marks a constant over kT/h, about 10¹³ s⁻¹, where this theory fails and no spread is given. A reaction's rate is how fast an unreacted site is converted for good, if that were its only reaction. A product can fall back until its by-product leaves, or until a further step uses it up, which is assumed to take a second. Only the time that a site spends unreacted is counted, so a rate can exceed that step's. A layer's group that leaves as a molecule counts as lost only once it's in the gas. An H atom that splits off an arriving molecule on a metal is assumed not to return. The rate includes the wait for a molecule, so it can't exceed the collisions, and methods that all reach that limit may still differ on the barrier. Tunnelling, other conformers and a weakly bound molecule's free gliding are left out, so the spread isn't the whole error. These are single steps on an ideal face, and not rates of growth.", "celsius": [150, 250, 350], "pressures_Pa": {"precursor": 10, "inhibitor": 100, "co-reactant": 100}}, "surfaces": {"Ru(0001)": {"is": "bare Ru(0001)", "work_function_eV": {"r²SCAN+rVV10": 5.15}}, "Si₃N₄": {"is": "amorphous Si₃N₄ with 4.3 NH₂ and 4.3 NH per nm²", "note": "This is one patch of 1.2 nm² of one glass, whose sites differ from each other and from other patches'. Its top has tetrahedra that share an edge, which may be unusually reactive.", "slab's_band_edges_from_the_vacuum_eV": {"r²SCAN+rVV10": {"highest_filled": -4.53, "lowest_empty": -0.76}, "HSE06-D3(BJ)": {"highest_filled": -5.15, "lowest_empty": -0.75}}}}, "precursor_on_the_clean_surfaces": {"Ru(0001)": {"cell": "1.01 nm², 64 atoms before the gas, 3×3 k-points and 510 eV", "doubts": ["Some of these results are doubtful; see the notes after them."], "whole_molecule": {"held_by": "3 bonds between its Ru and the face's Ru and 5 bonds between its C and the face's Ru", "shortest_distances_Å": {"its Ru to the face's Ru": 2.56, "its C to the face's Ru": 2.14}, "its_most_stretched_bond": "Ru–C, by 114%", "bader_charge_of_the_bound_molecule_e": -0.38, "binding_energy_eV": {"r²SCAN+rVV10": -3.15, "rev-vdW-DF2": -2.7, "optB88-vdW": -2.62, "spread": "0.53 eV (17%)"}, "vibrations": "calculated", "desorption": {"log10_prefactor_per_second_at_250_C": 18.1, "log10_rate_constant_per_second": {"r²SCAN+rVV10": [-20.3, -13.0, -8.0], "rev-vdW-DF2": [-15.0, -8.6, -4.3], "optB88-vdW": [-14.0, -7.9, -3.7], "spread": [6.3, 5.1, 4.3]}}}, "fastest_reaction_by_r²SCAN+rVV10_at_250_C": {"equation": "Ru(EtCp)₂ → C₁₄H₁₇Ru* + H*, by C–H scission", "doubts": ["Its top is the highest structure on the lowest way through all that DFT's search calculated, and may be no true saddle.", "Some of these results are doubtful; see the notes after them."], "sort": "scission of one of its C–H bonds", "lengths_at_its_top_Å": {"C–H, parting": 1.44}, "bader_charge_of_the_gas's_atoms_at_its_end_e": -0.59, "barrier_eV": {"r²SCAN+rVV10": 0.21, "rev-vdW-DF2": 0.18, "optB88-vdW": 0.22, "spread": "0.04 eV (19%)"}, "reaction_energy_eV": {"r²SCAN+rVV10": -3.94, "rev-vdW-DF2": -3.44, "optB88-vdW": -3.31, "spread": "0.63 eV (16%)"}, "vibrations": "calculated", "log10_prefactor_per_second_at_250_C": 13.0, "notes_on_the_results": {"doubts": ["An approximate top stands in for its transition state, so its rate is rough.", "On its path the molecule comes near its periodic image, so the values include that contact."]}}, "log10_rate_of_the_fastest_reaction_per_site_per_second": {"r²SCAN+rVV10": [4.2, 4.1, 4.1], "rev-vdW-DF2": [4.2, 4.1, 4.1], "optB88-vdW": [4.2, 4.1, 4.1], "spread": [0.0, 0.0, 0.0]}, "other_reactions": [{"equation": "Ru(EtCp)₂ → Ru(EtCp)* + EtCp*", "no_result": "DFT followed it, but its top, its product or its rate was unsound, so its values are left out. As calculated it wasn't clearly faster than those that are given, though it might be."}], "notes_on_the_results": {"doubts": ["The bound molecule comes within 2.3 Å of its periodic image, so its energy includes that contact.", "The bound molecule has a bond far longer than in the gas (Ru–C, by 114%), so it's only loosely called whole. Its binding, and the barriers that count from it, are those of a molecule that has already opened or partly come apart."]}}, "Si₃N₄": {"cell": "1.16 nm², 105 atoms before the gas, 1×1 k-points and 510 eV", "doubts": ["Some of these results are doubtful; see the notes after them."], "whole_molecule": {"held_by": "no bond or hydrogen bond, going by distances", "shortest_distances_Å": {"its H to the face's Si": 2.65}, "bader_charge_of_the_bound_molecule_e": -0.01, "binding_energy_eV": {"r²SCAN+rVV10": -0.91, "rev-vdW-DF2": -0.8, "optB88-vdW": -1.08, "HSE06-D3(BJ)": -1.05, "ωB97M-V": -1.04, "spread": "0.28 eV (31%)"}, "vibrations": "calculated", "desorption": {"log10_prefactor_per_second_at_250_C": 17.6, "log10_rate_constant_per_second": {"r²SCAN+rVV10": [8.0, 9.8, 11.0], "rev-vdW-DF2": [9.3, 10.9, 12.0], "optB88-vdW": [6.0, 8.2, 9.7], "HSE06-D3(BJ)": [6.3, 8.5, 9.9], "ωB97M-V": [6.5, 8.6, 10.0], "spread": [3.3, 2.7, 2.3]}}}, "fastest_reaction_by_r²SCAN+rVV10_at_250_C": {"equation": "N–H* + Ru(EtCp)₂ → N–Ru(EtCp)* + EtCpH", "doubts": ["Some of these results are doubtful; see the notes after them."], "sort": "exchange of its EtCp with the face's N–H", "lengths_at_its_top_Å": {"N–H, parting": 1.43, "H–C, forming": 1.29, "Ru–N, forming": 2.11}, "barrier_eV": {"r²SCAN+rVV10": 2.53, "rev-vdW-DF2": 2.42, "optB88-vdW": 2.37, "HSE06-D3(BJ)": 2.73, "ωB97M-V": 3.03, "spread": "0.66 eV (26%)"}, "reaction_energy_with_the_by_product_in_the_gas_eV": {"r²SCAN+rVV10": 1.74, "rev-vdW-DF2": 1.67, "optB88-vdW": 1.47, "HSE06-D3(BJ)": 1.69, "ωB97M-V": 1.82, "spread": "0.35 eV (20%)"}, "desorption_barrier_of_the_by_product_eV": {"r²SCAN+rVV10": 0.66, "rev-vdW-DF2": 0.56, "optB88-vdW": 0.74, "HSE06-D3(BJ)": 0.54, "ωB97M-V": 0.48, "spread": "0.26 eV (39%)"}, "vibrations": "calculated", "log10_prefactor_per_second_at_250_C": 12.3, "notes_on_the_results": {"doubts": ["A stretch of its way has no located saddle, and a higher one may lie there.", "A path with a saddle 0.18 eV lower was passed over, for its poorer product or its other stages."]}}, "log10_rate_of_the_fastest_reaction_per_site_per_second": {"r²SCAN+rVV10": [-20.0, -16.4, -14.0], "rev-vdW-DF2": [-20.1, -16.5, -14.1], "optB88-vdW": [-16.2, -13.4, -11.4], "HSE06-D3(BJ)": [-20.8, -17.1, -14.5], "ωB97M-V": [-24.4, -20.1, -17.0], "spread": [8.2, 6.7, 5.6]}, "notes_on_the_results": {"doubts": ["The bound molecule comes within 2.7 Å of its periodic image, so its energy includes that contact."]}}}, "inhibitor_on_the_clean_surfaces": {"Ru(0001)": {"cell": "1.57 nm², 100 atoms before the gas, 3×3 k-points and 510 eV", "doubts": ["Some of these results are doubtful; see the notes after them."], "whole_molecule": {"held_by": "1 bond between its N and the face's Ru", "shortest_distances_Å": {"its N to the face's Ru": 2.34}, "its_most_stretched_bond": "Si–N, by 5%", "bader_charge_of_the_bound_molecule_e": -0.01, "binding_energy_eV": {"r²SCAN+rVV10": -2.42, "rev-vdW-DF2": -1.87, "optB88-vdW": -2.05, "spread": "0.55 eV (23%)"}, "vibrations": "calculated", "desorption": {"log10_prefactor_per_second_at_250_C": 21.5, "log10_rate_constant_per_second": {"r²SCAN+rVV10": [-8.2, -2.5, 1.4], "rev-vdW-DF2": [-1.7, 2.8, 5.8], "optB88-vdW": [-3.8, 1.0, 4.3], "spread": [6.5, 5.3, 4.4]}}}, "fastest_reaction_by_r²SCAN+rVV10_at_250_C": {"equation": "SiMe₂(nOct)(NMe₂) → C₁₂H₂₈NSi* + H*, by C–H scission", "doubts": ["Some of these results are doubtful; see the notes after them."], "sort": "scission of one of its C–H bonds", "lengths_at_its_top_Å": {"C–H, parting": 1.45}, "bader_charge_of_the_gas's_atoms_at_its_end_e": -0.63, "barrier_eV": {"r²SCAN+rVV10": 0.3, "rev-vdW-DF2": 0.32, "optB88-vdW": 0.46, "spread": "0.16 eV (53%)"}, "top_eV": {"r²SCAN+rVV10": -2.12, "rev-vdW-DF2": -1.55, "optB88-vdW": -1.59, "spread": "0.57 eV (27%)"}, "reaction_energy_eV": {"r²SCAN+rVV10": -2.94, "rev-vdW-DF2": -2.38, "optB88-vdW": -2.39, "spread": "0.56 eV (19%)"}, "vibrations": "calculated", "log10_prefactor_per_second_at_250_C": 12.2, "notes_on_the_results": {"doubts": ["On its path the molecule comes near its periodic image, so the values include that contact.", "Its reaction energy is that of a lower form of the product, to which no way was calculated."]}}, "log10_rate_of_the_fastest_reaction_per_site_per_second": {"r²SCAN+rVV10": [5.2, 5.2, 5.2], "rev-vdW-DF2": [5.2, 5.2, 5.2], "optB88-vdW": [5.2, 5.2, 5.2], "spread": [0.0, 0.0, 0.0]}, "other_reactions": [{"equation": "SiMe₂(nOct)(NMe₂) → SiMe₂(nOct)* + NMe₂*", "doubts": ["Some of these results are doubtful; see the notes after them."], "r²SCAN+rVV10": {"reaction_energy_eV": -2.94}, "notes_on_the_results": {"doubts": ["No path was found.", "On its path the molecule comes near its periodic image, so the values include that contact.", "Its reaction energy is that of a lower form of the product, to which no way was calculated."]}}], "notes_on_the_results": {"doubts": ["The bound molecule comes within 2.7 Å of its periodic image, so its energy includes that contact."]}}, "Si₃N₄": {"cell": "2.33 nm², 210 atoms before the gas, 1×1 k-points and 510 eV", "whole_molecule": {"held_by": "1 hydrogen bond between its N and the face's H", "shortest_distances_Å": {"its N to the face's H": 2.21}, "bader_charge_of_the_bound_molecule_e": -0.02, "binding_energy_eV": {"r²SCAN+rVV10": -1.1, "rev-vdW-DF2": -0.96, "optB88-vdW": -1.34, "HSE06-D3(BJ)": -1.24, "ωB97M-V": -1.22, "spread": "0.38 eV (35%)"}, "vibrations": "calculated", "desorption": {"log10_prefactor_per_second_at_250_C": 20.2, "log10_rate_constant_per_second": {"r²SCAN+rVV10": [8.3, 10.6, 12.1], "rev-vdW-DF2": [10.0, 12.0, "at once"], "optB88-vdW": [5.5, 8.3, 10.2], "HSE06-D3(BJ)": [6.6, 9.2, 11.0], "ωB97M-V": [6.9, 9.4, 11.1], "spread": [4.5, 3.7, null]}}}, "fastest_reaction_by_r²SCAN+rVV10_at_250_C": {"equation": "N–H* + SiMe₂(nOct)(NMe₂) → N–SiMe₂(nOct)* + HNMe₂", "sort": "exchange of its NMe₂ with the face's N–H", "lengths_at_its_top_Å": {"N–H, parting": 1.67, "H–N, forming": 1.08, "Si–N, forming": 2.41}, "barrier_eV": {"r²SCAN+rVV10": 1.52, "rev-vdW-DF2": 1.43, "optB88-vdW": 1.45, "HSE06-D3(BJ)": 1.55, "ωB97M-V": 1.56, "spread": "0.13 eV (9%)"}, "top_eV": {"r²SCAN+rVV10": 0.42, "rev-vdW-DF2": 0.47, "optB88-vdW": 0.11, "HSE06-D3(BJ)": 0.32, "ωB97M-V": 0.34, "spread": "0.36 eV (86%)"}, "reaction_energy_with_the_by_product_in_the_gas_eV": {"r²SCAN+rVV10": -0.83, "rev-vdW-DF2": -0.75, "optB88-vdW": -1.03, "HSE06-D3(BJ)": -1.03, "ωB97M-V": -0.95, "spread": "0.28 eV (34%)"}, "desorption_barrier_of_the_by_product_eV": {"r²SCAN+rVV10": 0.55, "rev-vdW-DF2": 0.48, "optB88-vdW": 0.62, "HSE06-D3(BJ)": 0.57, "ωB97M-V": 0.62, "spread": "0.14 eV (25%)"}, "vibrations": "calculated", "log10_prefactor_per_second_at_250_C": 11.2}, "log10_rate_of_the_fastest_reaction_per_site_per_second": {"r²SCAN+rVV10": [-9.9, -8.8, -8.0], "rev-vdW-DF2": [-10.5, -9.2, -8.4], "optB88-vdW": [-6.5, -5.8, -5.5], "HSE06-D3(BJ)": [-8.7, -7.8, -7.1], "ωB97M-V": [-9.0, -8.0, -7.4], "spread": [4.0, 3.4, 2.9]}}}, "inhibitor_layers": {"Ru(0001)": {"form": "a layer of SiC₁₂H₂₈N from SiMe₂(nOct)(NMe₂), held by C–Ru and N–Ru bonds (SiMe₂(nOct)(NMe₂) → SiC₁₂H₂₈N* + ½ H₂)", "molecules_in_the_cell": 3, "molecules_per_nm2": 1.9, "height_Å": 9.3, "bonds_to_the_face": {"C–Ru": {"for_each_molecule": 3.0, "mean_Å": 2.22}, "N–Ru": {"for_each_molecule": 1.0, "mean_Å": 2.31}, "Si–Ru": {"for_each_molecule": 0.3, "mean_Å": 2.39}}, "share_of_the_face_hidden_from_above": 0.95, "widest_opening_from_above_Å": 1.7, "widest_opening_with_one_missing_Å": 2.0, "energy_of_adding_the_first_eV": {"r²SCAN+rVV10": -2.52, "rev-vdW-DF2": -2.01, "optB88-vdW": -2.1, "spread": "0.51 eV (20%)"}, "loss_by_heat": {"doubts": ["Only the scission of one of each molecule's Si–C bonds was searched. Its other bonds may part far sooner.", "Some of these results are doubtful; see the notes after them."], "top_eV": {"r²SCAN+rVV10": 0.3, "rev-vdW-DF2": 0.27, "optB88-vdW": 0.36, "spread": "0.09 eV (30%)"}, "reaction_energy_eV": {"r²SCAN+rVV10": 0.1, "rev-vdW-DF2": 0.1, "optB88-vdW": 0.2, "spread": "0.10 eV (100%)"}, "vibrations": "calculated and estimated", "log10_rate_of_crossing_its_top_per_molecule_per_second": {"r²SCAN+rVV10": [9.7, 10.3, 10.8], "rev-vdW-DF2": [10.0, 10.6, 11.0], "optB88-vdW": [8.9, 9.7, 10.3], "spread": [1.1, 0.9, 0.7]}, "notes_on_the_results": {"doubts": ["By r²SCAN+rVV10 at 250 °C its product mostly falls back, so its rate of crossing is an upper limit on its decomposing by this path.", "In C₁₂H₂₈NSi* → CH₂* + C₁₁H₂₆NSi* nothing was followed to the gas. Its products lie where the path ended, which may be far above their lowest places. So the molecule may decompose nearly as fast as it crosses that top.", "Of the layer's molecules, 1 broke further as it was packed. Only the others were tried, and the best held of those where the better-held half has none."]}}, "notes_on_the_results": {"doubts": ["In the layer with a hole other bonds changed as DFT relaxed it (1 Si–C parted), which its energy includes."]}}, "Si₃N₄": {"no_layer": "No layer was built, since by r²SCAN+rVV10 the whole molecule leaves within a second even at 100 °C, and no reaction that was found would leave a lasting product within an hour at 1 kPa and up to 400 °C."}}, "precursor_on_a_full_layer": {"Ru(0001)": {"note": "These take the layer as given, though r²SCAN+rVV10 doesn't show it to stay at 150 or 250 or 350 °C.", "cell": "1.57 nm², with 226 atoms in the slab and its layer, 2×2 k-points and a cutoff of 510 eV", "doubts": ["Some of these results are doubtful; see the notes after them."], "not_searched": ["The clean face's reaction Ru(EtCp)₂ → Ru(EtCp)* + EtCp* wasn't searched here."], "whole_molecule": {"held_by": "no bond or hydrogen bond, going by distances", "shortest_distances_Å": {"its H to an inhibitor's H": 1.92}, "height_of_its_Ru_above_the_undisturbed_layer's_highest_heavy_atom_Å": -1.4, "bader_charge_of_the_bound_molecule_e": 0.01, "binding_energy_eV": {"r²SCAN+rVV10": -0.81, "rev-vdW-DF2": -0.74, "optB88-vdW": -1.06, "spread": "0.32 eV (40%)"}, "vibrations": "estimated", "desorption": {"log10_prefactor_per_second_at_250_C": 18.2, "log10_rate_constant_per_second": {"r²SCAN+rVV10": [8.7, 10.5, 11.7], "rev-vdW-DF2": [9.5, 11.2, 12.3], "optB88-vdW": [5.7, 8.1, 9.7], "spread": [3.8, 3.1, 2.6]}}}, "fastest_reaction_by_r²SCAN+rVV10_at_250_C": {"equation": "Ru(EtCp)₂ → C₁₄H₁₇Ru* + H*, by C–H scission", "doubts": ["Some of these results are doubtful; see the notes after them."], "sort": "scission of one of its C–H bonds", "lengths_at_its_top_Å": {"C–H, parting": 1.53}, "barrier_eV": {"r²SCAN+rVV10": 0.97, "rev-vdW-DF2": 1.24, "optB88-vdW": 1.16, "spread": "0.27 eV (28%)"}, "reaction_energy_eV": {"r²SCAN+rVV10": -0.59, "rev-vdW-DF2": -0.2, "optB88-vdW": -0.59, "spread": "0.39 eV (66%)"}, "vibrations": "estimated", "log10_prefactor_per_second_at_250_C": 11.6, "notes_on_the_results": {"doubts": ["By r²SCAN+rVV10 at 250 °C its H could return within a second, so its rate holds only if that H is carried off."]}}, "log10_rate_of_the_fastest_reaction_per_site_per_second": {"r²SCAN+rVV10": [-3.9, -3.7, -3.5], "rev-vdW-DF2": [-7.8, -6.9, -6.2], "optB88-vdW": [-3.0, -3.0, -2.9], "spread": [4.8, 3.9, 3.3]}, "notes_on_the_results": {"doubts": ["The search took the layer to a lower form. Relaxed alone in r²SCAN+rVV10, it lies 0.13 eV lower for the bound precursor, and that energy counts from it. No barrier to the layer's change was calculated."]}}}, "precursor_on_a_layer_with_one_molecule_missing": {"Ru(0001)": {"note": "These take the layer as given, though r²SCAN+rVV10 doesn't show it to stay at 150 or 250 or 350 °C.", "cell": "1.57 nm², with 184 atoms in the slab and its layer, 2×2 k-points and a cutoff of 510 eV", "not_searched": ["The clean face's reaction Ru(EtCp)₂ → Ru(EtCp)* + EtCp* wasn't searched here."], "whole_molecule": {"held_by": "no bond or hydrogen bond, going by distances", "shortest_distances_Å": {"its C to the face's Ru": 2.59}, "height_of_its_Ru_above_the_undisturbed_layer's_highest_heavy_atom_Å": -0.8, "bader_charge_of_the_bound_molecule_e": -0.02, "binding_energy_eV": {"r²SCAN+rVV10": -1.25, "rev-vdW-DF2": -1.05, "optB88-vdW": -1.28, "spread": "0.23 eV (18%)"}, "vibrations": "estimated", "desorption": {"log10_prefactor_per_second_at_250_C": 18.2, "log10_rate_constant_per_second": {"r²SCAN+rVV10": [3.3, 6.2, 8.1], "rev-vdW-DF2": [5.7, 8.1, 9.7], "optB88-vdW": [3.0, 5.9, 7.9], "spread": [2.7, 2.2, 1.8]}}}, "fastest_reaction_by_r²SCAN+rVV10_at_250_C": {"equation": "Ru(EtCp)₂ → C₁₄H₁₇Ru* + H*, by C–H scission", "doubts": ["Some of these results are doubtful; see the notes after them."], "sort": "scission of one of its C–H bonds", "lengths_at_its_top_Å": {"C–H, parting": 1.6}, "barrier_eV": {"r²SCAN+rVV10": 0.96, "rev-vdW-DF2": 1.04, "optB88-vdW": 1.19, "spread": "0.23 eV (24%)"}, "top_eV": {"r²SCAN+rVV10": -0.29, "rev-vdW-DF2": -0.02, "optB88-vdW": -0.09, "spread": "0.27 eV (93%)"}, "reaction_energy_eV": {"r²SCAN+rVV10": -1.17, "rev-vdW-DF2": -0.85, "optB88-vdW": -0.89, "spread": "0.32 eV (27%)"}, "vibrations": "estimated", "log10_prefactor_per_second_at_250_C": 11.9, "notes_on_the_results": {"doubts": ["By r²SCAN+rVV10 at 250 °C its H could return within a second, so its rate holds only if that H is carried off.", "The search met a form of the layer that lies 0.23 eV below the one that it was given, and its energies count from that."]}}, "log10_rate_of_the_fastest_reaction_per_site_per_second": {"r²SCAN+rVV10": [2.1, 2.0, 1.3], "rev-vdW-DF2": [-0.3, -0.7, -0.9], "optB88-vdW": [-0.6, 0.0, -0.3], "spread": [2.7, 2.7, 2.2]}, "notes_on_the_results": {"doubts": ["The search met a form of the layer that lies 0.23 eV below the one that it was given, and its energies count from that."]}}}, "comparison": {"about": "These are calculated steps on ideal slabs, and no forecast of whether or where a film grows, even where the methods agree. A rule that we built on such steps called 22 of 50 published cases of selective deposition rightly (44%), where always saying “no selectivity” gets 25. What follows comes from the same states as the rates above. The precursor's uptake is how often an empty site gains it for at least a second. Where the bound molecule stays that long, every collision is assumed to count, less any that a calculated saddle before that state turns back. Otherwise it's the collisions times the chance of its likeliest reaction that leaves its central atom there. It has a range where a product can fall back or carry that atom off, or where the whole molecule, if it ignored its neighbours, would fill most sites but leaves within a second, as the further step that uses that state up takes a second or no time. Where r²SCAN+rVV10 has a by-product leave within that second, its calculated exit is the further step, and gives no range. By our own criterion the inhibitor stays where a lone molecule takes the layer's form within 100 s at 100 Pa, and then can't return to the gas within a second. A form that loses an H to a metal, or an acidic one to a bare metallic nitride's N or a metal's adsorbed O (whose hop to the metal is assumed), stays instead unless it's over 0.2 eV uphill in free energy, with that H adsorbed or gone as H₂ at 0.1 Pa, and always where we lack the H's energy. The layer is then taken to be complete, unless heat removes one of its molecules, or takes one over the top of a scission on a metal (other than a β hydrogen's), within a second, which may only thin it, and the precursor then has no rate. Nor has it where a form that wouldn't last crosses such a top, or loses one of two fragments other than H, sooner than it returns to the gas. Otherwise, where no form stays the surface is taken to be clean, though a few molecules may still break there, and where only another form does, whose layer wasn't calculated, the precursor has no rate. A layer is full by our own cut-off on what a further molecule gains, and a missing molecule's site is as it was before the inhibitor came. Further bonds, cross-links and reactions of a molecule's leftover ligands are left out, and only a few sorts of loss were searched. A form that has given off a by-product is assumed not to return, though on a hydroxylated oxide it might, by taking a neighbouring OH's proton.", "the_inhibitor's_fate": {"Ru(0001)": {"note": "These leave out a possible way of decomposing, which wasn't searched.", "r²SCAN+rVV10": ["thins or decomposes", "thins or decomposes", "thins or decomposes"], "rev-vdW-DF2": ["thins or decomposes", "thins or decomposes", "thins or decomposes"], "optB88-vdW": ["thins or decomposes", "thins or decomposes", "thins or decomposes"]}, "Si₃N₄": {"r²SCAN+rVV10": ["reacts too slowly to stay", "reacts too slowly to stay", "reacts too slowly to stay"], "rev-vdW-DF2": ["reacts too slowly to stay", "reacts too slowly to stay", "reacts too slowly to stay"], "optB88-vdW": ["reacts too slowly to stay", "reacts too slowly to stay", "reacts too slowly to stay"], "HSE06-D3(BJ)": ["reacts too slowly to stay", "reacts too slowly to stay", "reacts too slowly to stay"], "ωB97M-V": ["reacts too slowly to stay", "reacts too slowly to stay", "reacts too slowly to stay"]}}, "log10_of_the_precursor's_uptake_on_Ru(0001)_over_that_on_Si₃N₄": {"without the inhibitor": {"r²SCAN+rVV10": [24.2, 20.6, 18.1], "rev-vdW-DF2": [24.3, 20.7, 18.2], "optB88-vdW": [20.4, 17.5, 15.5], "spread": [3.9, 3.2, 2.7]}}, "at_250_C": {"the inhibitor": "By r²SCAN+rVV10, on Ru(0001) the inhibitor thins or decomposes, and on Si₃N₄ it reacts too slowly to stay. On Ru(0001) heat breaks up a better-held molecule of the layer in very roughly 10^-10 s (C₁₂H₂₈NSi* → CH₂* + C₁₁H₂₆NSi*, +0.1 eV), though its fragments may rejoin. What that leaves can differ from the calculated gap. On Ru(0001) 1 of the layer's 3 molecules broke further as it was packed.", "without the inhibitor": "By r²SCAN+rVV10, on Ru(0001) the precursor binds by 3.2 eV and stays, and is assumed to be taken up at every collision, which is an upper limit, as any barrier on its way in is left out. On Ru(0001) its bound state already has a bond far longer than in the gas, and so is partly reacted. On Si₃N₄ the precursor is taken up by reacting (N–H* + Ru(EtCp)₂ → N–Ru(EtCp)* + EtCpH), at under 10^-10 s⁻¹. On Si₃N₄ part of that reaction's way has no calculated top, so the rate may be too high. On Si₃N₄ that reaction may have an easier way than the one that is given, so the rate may be too low. Its calculated uptake is at least tenfold faster on Ru(0001) by all 3 methods."}}, "run_times": {"about": "Measured hours of all the calculations that this pair draws on, most of which other records share. A card is a GPU.", "programs": ["dft", "dft", "PET-MAD-S 1.6.0", "dft-python", "simple-dftd3 1.7"], "r²SCAN+rVV10": {"core_hours": 4050.54, "card_hours": 0.31}, "rev-vdW-DF2": {"core_hours": 321.29}, "optB88-vdW": {"core_hours": 227.49}, "HSE06-D3(BJ)": {"core_hours": 31.27, "card_hours": 0.03}, "ωB97M-V": {"core_hours": 118.79, "card_hours": 0.07}, "searches, and other runs": {"core_hours": 776.5, "card_hours": 0.22}}}